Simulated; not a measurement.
{"formula": "Ca4MgIn3", "space_group": "R-3m", "property": "plasma frequency and Fermi velocity", "method": {"name": "r²SCAN", "program": "The DFT code and BoltzTraP2 26.3.1", "known_error": "In our tests on 28 metals, its plasma frequencies missed the measured ones by 13% in the median and were mostly too high, most of all in the magnets Fe and FeSn, at 1.7 and 2.6 times the measured."}, "notes": ["BoltzTraP2 interpolated the bands from 663 irreducible k-points. The sums over the Fermi surface are at 300 K, without spin–orbit coupling. The plasma frequency is Drude's, unscreened. All electrons are taken to have one mean free path λ, which isn't calculated. Correlations that make electrons heavier are left out."], "values": {"plasma_frequency_eV": 4.29, "rms_fermi_velocity_1e5_m_per_s": 6.53, "resistivity_times_mean_free_path_1e-16_ohm_m2": 18.7, "lowest_plasma_frequency_eV": 4.29, "highest_plasma_frequency_eV": 4.3, "resistivity_times_mean_free_path_along_best_axis_1e-16_ohm_m2": 18.4, "resistivity_times_mean_free_path_along_worst_axis_1e-16_ohm_m2": 18.9}, "structure": {"cell": {"a": 5.454, "c": 26.734}, "sites": [["Ca", "6c", 0, 0, 0.1273], ["Ca", "6c", 0, 0, 0.3776], ["Mg", "3a", 0, 0, 0], ["In", "3b", 0, 0, 0.5], ["In", "6c", 0, 0, 0.2544]], "relaxed_in": "r²SCAN", "starting_structure": "a calculated one from the Alexandria database"}, "ground_state": {"method": "r²SCAN", "program": "dft", "energy_above_hull_meV_per_atom": 3, "magnetic_order": "none"}, "notes_on_the_results": {"notes": ["The plasma frequency is 4.29 eV in the ab plane and 4.30 along c, with a root mean square of 4.29. On their own k-mesh, these sums have 0.47 states per eV and atom at the Fermi level.", "The resistivity times λ is 18.9 × 10⁻¹⁶ Ω m² in the ab plane and 18.4 along c, with a harmonic mean of 18.7."]}, "run_times": {"this_property": ["r²SCAN single point with band energies, 2 runs (8 atoms, 196 k-points): 16 s (bands at 48 k-points) and 20 s (bands at 98 k-points) on 4 vCPUs (AMD EPYC).", "r²SCAN single point with band energies, 5 runs (8 atoms, 196 k-points): from 18 s (bands at 663 k-points) to 33 s (bands at 320 k-points) on 16 vCPUs (AMD EPYC), summing to 1.9 min.", "BoltzTraP2, band interpolation and Boltzmann transport, 4 runs (8 atoms): from 4 s (4 bands, 48 irreducible k-points) to 7 s (5 bands, 663 irreducible k-points) on 4 vCPUs (Intel Xeon), summing to 24 s.", "Together these used 34 vCPU-minutes."]}}